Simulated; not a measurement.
{"formula": "Sr2InNbO6", "space_group": "P2_1/c", "property": "refractive index and optical absorption", "method": {"name": "r²SCAN by independent particles, moved to HSE06's gap, without excitons, local fields, phonons or spin–orbit coupling", "program": "dft", "known_error": "In our tests on 54 crystals with direct gaps over 1.2 eV, it missed the refractive index measured below the gap by 3% on average, while Abbe numbers were about a quarter too high, and absorption near the edge was often only half the measured."}, "notes": ["The onsets share the error of HSE06's gap. In our tests on 35 oxides of early transition metals to which it gave over 4 eV, HSE06's gap was always wider than the measured one, mostly an edge of absorption, by 1.0 eV on average.", "The remaining notes are on the crystal's structure and ground state.", "In a wide-gap oxide of Ti, V, Nb, Ta, Mo or W, the gap in r²SCAN is typically 0 to 15% below the measured edge of absorption, by our tests."], "caution": "The crystal's structure or ground state is in some doubt; see the notes after the results.", "structure": {"cell": {"a": 5.735, "b": 5.77, "c": 9.946, "beta": 125.29}, "sites": [["Sr", "4e", 0.2435, 0.0303, 0.7496], ["In", "2a", 0, 0, 0], ["Nb", "2d", 0.5, 0, 0.5], ["O", "4e", 0.1909, 0.206, 0.4646], ["O", "4e", 0.2578, 0.7258, 0.4622], ["O", "4e", 0.3301, 0.0163, 0.2605]], "relaxed_in": "r²SCAN", "starting_structure": "a measured one from the Crystallography Open Database"}, "values": {"refractive_index_at_long_wavelengths": 2.02, "electronic_permittivity": 4.09, "refractive_index_at_589_nm": 2.07, "birefringence_at_long_wavelengths": 0.008, "birefringence_at_589_nm": 0.009, "abbe_number": 32, "onset_of_direct_absorption_at_1_per_μm_eV": 5.48, "onset_above_band_gap_eV": 0.2, "onset_of_direct_absorption_at_10_per_μm_eV": 5.55, "direct_absorption_at_589_nm_per_μm": 0, "efficiency_of_an_ideal_solar_cell_0.5_μm_thick_by_direct_absorption_percent": 0.0}, "ground_state": {"method": "r²SCAN", "program": "dft", "energy_above_hull_meV_per_atom": 0, "magnetic_order": "none"}, "notes_on_the_results": {"notes": ["Every transition is moved up by 1.07 eV, which makes the least direct gap 5.43 eV, as in HSE06. The band gap in HSE06 is 5.28 eV, and without phonons nothing is absorbed between the two.", "The transition across r²SCAN's least direct gap, at Γ, is forbidden or nearly so: its Kane energy 2|p|²/m is under 0.01 eV. The first transition at that point whose mean Kane energy is 1 eV or more lies 0.50 eV higher.", "The polarisations' onsets lie close together: their spread, from where one reaches 1 per μm to where all do, is 0.02 eV.", "Up to 12 eV, the mean ε₂, smoothed, has peaks of 6.2 at 6.4 eV, 4.9 at 7.5 eV and 4.5 at 9.7 eV.", "The remaining notes are on the crystal's structure and ground state.", "Learned potentials relaxed some other structures of this formula and put them higher, and DFT didn't calculate them, so one may still be lower."]}, "run_times": {"this_property": ["HSE06 single point with band energies (20 atoms, 24 k-points, bands at 5 k-points): 65 s on 16 vCPUs (AMD EPYC).", "r²SCAN single point with independent-particle optics, 2 runs (20 atoms, 72 k-points): 30 s (1 k-point for the optics, 65 empty bands) and 6.7 min (89 empty bands) on 4 vCPUs (AMD EPYC).", "Together these used 46 vCPU-minutes."]}}